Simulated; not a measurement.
{"formula": "Li4CaIn8", "space_group": "I4/mmm", "property": "Bader charges", "method": {"name": "r²SCAN, with Bader's analysis of the density", "program": "our DFT code", "known_error": "In our tests on over 100 crystals, our DFT code's and VASP's mean charges of an element differed by 0.01 e in the median, and by about 0.3 e at most, in perchlorates, where our DFT code's match a calculation with all the electrons."}, "notes": ["A Bader charge is not an oxidation state: in a salt it's usually smaller, and in an alloy it also counts how the atoms share the space.", "Our own script averages the atoms' charges, and gives any maximum of the density on a bond between two like atoms of a non-metal or metalloid to those atoms.", "Electrons between the atoms, as in an electride, count as an atom's unless the density has a maximum there."], "values": {"mean_charges_e": {"Li": 0.85, "Ca": 1.37, "In": -0.59}, "mean_basin_volumes_Å3": {"Li": 3.8, "Ca": 16.6, "In": 32.0}}, "structure": {"cell": {"a": 9.802, "c": 5.986}, "sites": [["Li", "8f", 0.25, 0.25, 0.25], ["Ca", "2a", 0, 0, 0], ["In", "8i", 0.3397, 0, 0], ["In", "8j", 0.276, 0.5, 0]], "relaxed_in": "r²SCAN", "starting_structure": "a calculated one from the Alexandria database"}, "ground_state": {"method": "r²SCAN", "program": "our DFT code", "energy_above_hull_meV_per_atom": 42, "magnetic_order": "none"}, "run_times": {"this_property": ["Our DFT code, r²SCAN single point with Bader charges (13 atoms, 320 k-points): 44 s on 4 vCPUs (Intel Xeon)."]}}